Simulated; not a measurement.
{"formula": "ZrCrZn11", "space_group": "C2/m", "property": "Bader charges", "method": {"name": "r²SCAN, with Bader's analysis of the density", "program": "our DFT code", "known_error": "In our tests on over 100 crystals, our DFT code's and VASP's mean charges of an element differed by 0.01 e in the median, and by about 0.3 e at most, in perchlorates, where our DFT code's match a calculation with all the electrons."}, "notes": ["Sites are numbered by element in the order of the structure's list, and are given only where an element's atoms differ by 0.05 e or more.", "A Bader charge is not an oxidation state: in a salt it's usually smaller, and in an alloy it also counts how the atoms share the space.", "Our own script averages the atoms' charges, and gives any maximum of the density on a bond between two like atoms of a non-metal or metalloid to those atoms.", "Electrons between the atoms, as in an electride, count as an atom's unless the density has a maximum there.", "The remaining notes are on the crystal's structure and ground state.", "r²SCAN puts the magnetic metals Cr, Fe and Co too low in energy beside many of their compounds, so one that has been made can seem unstable, most of all where that element is among its competing phases.", "r²SCAN can give a metal moments that are too large, or that the real one lacks, and can choose the wrong order."], "values": {"mean_charges_e": {"Zr": 1.45, "Cr": 0.42, "Zn": -0.17}, "charges_of_unlike_sites_e": {"Zn1": -0.22, "Zn2": -0.16, "Zn3": -0.22, "Zn4": -0.12}, "mean_basin_volumes_Å3": {"Zr": 16.7, "Cr": 12.6, "Zn": 14.8}}, "structure": {"cell": {"a": 5.147, "b": 12.188, "c": 6.623, "beta": 112.05}, "sites": [["Zr", "2a", 0, 0, 0], ["Cr", "2c", 0, 0, 0.5], ["Zn", "2d", 0, 0.5, 0.5], ["Zn", "4e", 0.25, 0.25, 0], ["Zn", "8j", 0.1052, 0.3933, 0.2119], ["Zn", "8j", 0.1669, 0.1751, 0.3493]], "relaxed_in": "r²SCAN", "starting_structure": "a calculated one from the Alexandria database"}, "ground_state": {"method": "r²SCAN", "program": "our DFT code", "energy_above_hull_meV_per_atom": 57, "magnetic_order": "antiferromagnetic"}, "run_times": {"this_property": ["Our DFT code, r²SCAN single point with Bader charges (26 atoms, 280 k-points, spin-polarised): 2.1 min on 16 vCPUs (AMD EPYC)."]}}